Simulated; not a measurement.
{"formula": "Zr2WO4(PO4)2", "space_group": "Pbcn", "property": "point defect", "of": {"defect": "interstitial H"}, "method": {"name": "HSE06 supercell at one k-point, with the atoms held where r²SCAN left them after a search in PBEsol, and corrected for its size", "program": "VASP 6.6.1, with our DFT code for the band gap and the permittivities, and pydefect 0.10.1 for the correction"}, "notes": ["Charges from +1 to −1 were calculated, in a supercell of 68 atoms whose images lie 9.2 Å apart. There, at one mean-value k-point, away from Γ, VASP relaxed eleven defect structures with PBEsol, and then, with r²SCAN, the best at each charge that the defect held. A relaxation stops, often at its first step in the second functional, once it is predicted to gain under 4 meV more in the first or 8 meV in the second, and that gain is counted. One that runs out of steps may have up to 50 meV left. The size correction (after Kumagai and Oba) uses a static permittivity of 8.0 to 9.4 by axis.", "Only its likeliest places were calculated, so a lower one may have been missed. Only the nearest neighbours are listed, so longer bonds may be left out.", "In such a compound of W, HSE06's gap may be too wide as well as too narrow, and the levels' depths err with it.", "The remaining notes are on the crystal's structure and ground state.", "In a wide-gap oxide of Ti, V, Nb, Ta, Mo or W, the gap in r²SCAN is typically 0 to 15% below the measured edge of absorption, by our tests."], "structure": {"cell": {"a": 12.385, "b": 9.23, "c": 9.407}, "sites": [["Zr", "8d", 0.1307, 0.226, 0.0479], ["W", "4c", 0, 0.5384, 0.25], ["P", "8d", 0.1433, 0.1169, 0.3947], ["O", "8d", 0.0279, 0.1698, 0.4168], ["O", "8d", 0.0701, 0.3503, 0.8727], ["O", "8d", 0.0939, 0.4263, 0.1602], ["O", "8d", 0.1517, 0.0449, 0.9289], ["O", "8d", 0.1764, 0.1412, 0.239], ["O", "8d", 0.2192, 0.2008, 0.4935]], "relaxed_in": "r²SCAN", "starting_structure": "a calculated one from the Materials Project"}, "values": {"host_band_gap_eV": 5.28, "stable_charges": [1, -1], "transition_levels": [{"charges": "+1/-1", "above_valence_band_eV": 4.18, "below_conduction_band_eV": 1.09}]}, "ground_state": {"method": "r²SCAN", "program": "our DFT code", "energy_above_hull_meV_per_atom": 5, "magnetic_order": "none"}, "notes_on_the_results": {"notes": ["VASP then ran HSE06 on three of the defect's structures and on the perfect cell, with the atoms held. Those are the states that were stable in r²SCAN or might become so, and the hybrid hasn't tested any other charge. The valence-band top is the perfect cell's highest level, moved by r²SCAN's step from its k-point to the true top, and the gap of 5.3 eV is HSE06's by our DFT code. These values leave out spin–orbit coupling, which narrows the ground state's gap by 0.02 eV.", "As the Fermi level rises through the gap, the defect's charge goes from +1 to −1. (+1/−1) lies 4.18 eV above the valence-band top and 1.09 eV below the conduction-band bottom. It takes more than one electron at once (negative U), and there the charge 0 lies 0.40 eV higher.", "Counting from the valence-band top, the study from r²SCAN's energies, in the same gap, has (+1/0) at 3.90 eV; (0/−1) unsettled at 4.25 eV. That study's energy at a charge of 0 isn't plain r²SCAN's, whose self-interaction tends to spread a carrier. The trapped electron's energy is taken from its orbital, as calculated in the same structure without that carrier.", "At a charge of +1, it has 1 O at 1.01 Å. At a charge of −1, it has 1 W at 1.72 Å.", "With self-interaction taken out, the study in r²SCAN traps an electron 1.38 eV from the conduction-band bottom, at a charge of 0. Methods can differ by half an eV or more on such a carrier, even on one structure."], "on_the_method": {"known_error": "This sort of defect wasn't checked systematically, but donors' levels deeper than 0.1 eV were 0.3 eV from measured ones on average, and anion vacancies' 0.5 eV."}}, "run_times": {"this_property": ["Our DFT code, HSE06 single point with band energies (68 atoms, 4 k-points, bands at 3 k-points): 6.5 min on 32 vCPUs (AMD EPYC).", "Our DFT code, r²SCAN single point with band energies (68 atoms, 24 k-points, bands at 4 k-points): 24 s on 16 vCPUs (AMD EPYC).", "Our DFT code, r²SCAN DFPT Γ-point phonons, permittivity and Born charges with their ground state (68 atoms, 8 k-points, further k-points of its own for the field's response): 4.9 min on 16 vCPUs (AMD EPYC).", "pydefect, finite-size charge corrections, 21 runs: 2 to 4 s each on 4 vCPUs (AMD EPYC), summing to 60 s.", "Its runs, timed or not, include those on the perfect crystal, and the semilocal search for the defect's structures."]}}